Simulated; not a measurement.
{"formula": "LaRh2Ga2", "space_group": "P4/nmm", "property": "orbital make-up of the electronic states", "method": {"name": "r²SCAN, with Löwdin's projections of the states", "program": "our DFT code", "known_error": "In our tests on 61 crystals, our DFT code and VASP agreed within 0.05 eV on a centre and 1 point on a share nine times in ten, but another choice of orbitals often changes a share by 10 to 60% of itself, and typically moves a centre by 0.1 eV, or by 0.3 for an early metal's d and 0.7 for a metal's p."}, "notes": ["Our DFT code projects the states on free atoms' orbitals, made orthogonal by Löwdin's method, and our own script averages over energy, so counts and shares are approximate.", "A shell's centre is the mean energy of the middle 80% of its filled states, over all its element's atoms, and its marks are the means around their 10% and 90% points. Its count includes its share of the bonds, so a formally empty shell has one too.", "Energies are from the Fermi level, and states are counted down to −12 eV, or −17 for La 5d, Ga 4s and Ga 4p. A shell may have gaps between its marks, so its centre is a mean and needn't be a level. Weight in a distant band can pull a mark far out, and the centre too.", "Densities of states are of both spins, and are converged to about 5%, except beside narrow peaks and in dips. Those at the Fermi level are averaged over about 0.1 eV, so beside a steep edge they take in its tail.", "The rest of the states lies in shells that aren't named, such as most elements' outer s, or in no orbital, as between the atoms. Most metals' empty p shells aren't projected on, so their neighbours' counts and shares take in part of that weight.", "The d shell of La is wide enough to take in part of the neighbours' states, so its weight in the filled states and at the Fermi level can be too high.", "The f shell of La is empty in the free atom, so its count is mixed in from other states, and its weight in the filled states and at the Fermi level depends much on the projection."], "caution": "The crystal's structure or ground state is in some doubt; see the notes after the results.", "values": {"filled_shells": {"La 5d": {"electrons_per_atom": 1.9, "centre_eV": -2.76, "lower_mark_eV": -6.8, "upper_mark_eV": -0.4}, "La 4f": {"electrons_per_atom": 0.2, "centre_eV": -1.87, "lower_mark_eV": -4.4, "upper_mark_eV": -0.3}, "Rh 4d": {"electrons_per_atom": 8.4, "centre_eV": -2.49, "lower_mark_eV": -4.2, "upper_mark_eV": -1.3}, "Ga 4s": {"electrons_per_atom": 1.1, "centre_eV": -6.81, "lower_mark_eV": -8.2, "upper_mark_eV": -2.8}, "Ga 4p": {"electrons_per_atom": 2.0, "centre_eV": -2.91, "lower_mark_eV": -5.5, "upper_mark_eV": -0.5}}, "states_at_the_fermi_level_per_eV_per_atom": 0.46, "mean_states_per_eV_per_atom_in_ranges_from_the_fermi_level": {"−1.5 to 0 eV": 0.52, "−0.3 to 0 eV": 0.51, "0 to 0.3 eV": 0.5, "0 to 1.5 eV": 0.61}, "shares_at_the_fermi_level_percent": {"Ga 4p": 32, "Rh 4d": 31, "La 5d": 23, "Ga 4s": 5, "La 4f": 3, "the rest": 6}, "states_at_the_fermi_level_per_eV_per_atom_of_its_element": {"La 5d": 0.52, "La 4f": 0.073, "Rh 4d": 0.35, "Ga 4s": 0.052, "Ga 4p": 0.37}}, "structure": {"origin_choice": 2, "cell": {"a": 4.334, "c": 10.019}, "sites": [["La", "2c", 0.25, 0.25, 0.2392], ["Rh", "2a", 0.75, 0.25, 0], ["Rh", "2c", 0.25, 0.25, 0.6266], ["Ga", "2b", 0.75, 0.25, 0.5], ["Ga", "2c", 0.25, 0.25, 0.8776]], "relaxed_in": "r²SCAN", "starting_structure": "a calculated one from the Open Quantum Materials Database"}, "ground_state": {"method": "r²SCAN", "program": "our DFT code", "energy_above_hull_meV_per_atom": 12, "magnetic_order": "none"}, "notes_on_the_results": {"notes": ["Within 1.5 eV of the Fermi level the density of states, per eV and atom and averaged over about 0.1 eV, is highest (0.88) at −1.30 eV. Within 1.5 eV of the Fermi level it is lowest (0.32) at −0.85 eV.", "The remaining notes are on the crystal's structure and ground state.", "The crystal lies 12 meV per atom above another structure of this formula, one from OQMD in space group I4/mmm."]}, "run_times": {"this_property": ["Our DFT code, r²SCAN single point with density of states (10 atoms, 256 k-points, 1,575-point k-mesh for the density of states): 16 s on 16 vCPUs (AMD EPYC)."]}}